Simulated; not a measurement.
{"formula": "Hf3PdPt2In2Al", "space_group": "Amm2", "property": "relaxed structure and formation energy", "method": {"name": "r²SCAN", "program": "dft", "known_error": "On alloys and other crystals with few anions or none in our tests, it missed measured formation enthalpies by 0.05 eV per atom and volumes by 1.5% on average. Its competing phases and elements may have used any of our builds. Put on one zero, their energies agreed within 0.13 meV per atom in nine of ten, but about one magnetic run in fifty ended in another state."}, "notes": ["A learned potential took the relaxation's first steps, and DFT finished it. No distortion of lower symmetry was looked for, except any that an order of spins or orbitals brings, so the crystal may be unstable against one.", "The values with spin–orbit coupling rest on a further run, with no atom moved. All the others leave it out.", "The hull is built from a list of measured and predicted phases of these elements, in the same method. Most of those were relaxed by a learned potential and then loosely by DFT, which in a few left the potential's cell as it was.", "In our tests the cohesive energies of 22 transition metals missed by 0.4 eV per atom on average, and a compound carries its elements' errors in proportion.", "The states at the Fermi level are averaged over about 0.1 eV.", "A label such as Hf1 counts that element's sites, in the structure's order.", "Our list of phases has no other structure of this formula, so none was compared."], "values": {"formation_energy_eV_per_atom": -0.87, "energy_above_hull_meV_per_atom": 1, "cohesive_energy_eV_per_atom": 5.64, "band_gap_eV": 0.0, "states_at_fermi_level_per_eV_per_atom": 0.22, "unenhanced_sommerfeld_coefficient_mJ_per_K2_per_mol_of_atoms": 0.53, "density_g_per_cm3": 12.81, "volume_Å3_per_atom": 18.56, "magnetic_order": "none", "formation_energy_with_spin_orbit_eV_per_atom": -0.872, "band_gap_with_spin_orbit_eV": 0.0, "states_at_fermi_level_with_spin_orbit_per_eV_per_atom": 0.23, "dimensions_of_bonding": 3, "is_polar": true, "nearest_neighbours_Å": {"Pd–Al": 2.5, "Pt–Al": 2.64, "Pd–In": 2.7, "Hf–Pt": 2.76}, "neighbours": {"Hf1": "4 Pt at 2.83 Å, 2 Al at 2.97 Å, 1 Pd at 3.16 Å, 4 In at 3.19 Å and 2 Hf at 3.59 Å", "Hf2": "4 Pt (2 at 2.76 and 2 at 3.01 Å), 1 Pd at 2.86 Å, 4 In (2 at 3.07 and 2 at 3.16 Å), 2 Al at 3.12 Å and 2 Hf at 3.59 Å", "Pd": "2 Al at 2.50 Å, 4 In at 2.70 Å and 3 Hf (2 at 2.86 and 1 at 3.16 Å)", "Pt": "1 Al at 2.64 Å, 6 Hf (2 at 2.76, 2 at 2.83 and 2 at 3.01 Å) and 2 In at 2.79 and 2.80 Å", "In": "2 Pd at 2.70 Å, 2 Pt at 2.79 and 2.80 Å and 6 Hf (2 at 3.07, 2 at 3.16 and 2 at 3.19 Å)", "Al": "2 Pd at 2.50 Å, 2 Pt at 2.64 Å and 6 Hf (2 at 2.97 and 4 at 3.12 Å)"}, "shortest_distances_of_other_pairs_Å": {"In–Al": 3.32, "In–In": 3.36, "Pd–Pd": 3.59, "Pt–Pt": 3.59, "Al–Al": 3.59}, "lowest_mixture_of_other_formulas": [{"formula": "HfPtAl", "space_group": "P-62c", "share_of_atoms": 0.333, "formation_energy_eV_per_atom": -1.118, "structure_is_from": "the Materials Project"}, {"formula": "HfPdIn", "space_group": "P-62c", "share_of_atoms": 0.29, "formation_energy_eV_per_atom": -0.609, "structure_is_by_analogy": true}, {"formula": "Hf2Pt2In", "space_group": "P4_2/mnm", "share_of_atoms": 0.278, "formation_energy_eV_per_atom": -1.033, "structure_is_by_analogy": true}, {"formula": "Hf2In5", "space_group": "P4/mbm", "share_of_atoms": 0.051, "formation_energy_eV_per_atom": -0.251, "structure_is_from": "the Materials Project"}, {"formula": "Pd3In7", "space_group": "Im-3m", "share_of_atoms": 0.048, "formation_energy_eV_per_atom": -0.458, "structure_is_from": "the Materials Project"}], "energy_above_that_mixture_meV_per_atom": 1}, "structure": {"cell": {"a": 3.585, "b": 12.806, "c": 7.277}, "sites": [["Hf", "2a", 0, 0, 0], ["Hf", "4d", 0, 0.1968, 0.3812], ["Pd", "2a", 0, 0, 0.5664], ["Pt", "4e", 0.5, 0.1611, 0.0997], ["In", "4e", 0.5, 0.1313, 0.7201], ["Al", "2b", 0.5, 0, 0.326]], "relaxed_in": "r²SCAN", "before_relaxation": {"source": "a calculated one from the Open Quantum Materials Database", "space_group": "Amm2", "cell": {"a": 3.594, "b": 12.893, "c": 7.332}, "sites": [["Hf", "2a", 0, 0, 0], ["Hf", "4d", 0, 0.1966, 0.3809], ["Pd", "2a", 0, 0, 0.5652], ["Pt", "4e", 0.5, 0.161, 0.1], ["In", "4e", 0.5, 0.1317, 0.7206], ["Al", "2b", 0.5, 0, 0.3245]]}}, "notes_on_the_results": {"notes": ["The formation energy is relative to hcp Hf, fcc Pd (ferromagnetic in r²SCAN, unlike the real metal; the moments lower that metal by about 10 meV per Pd atom), fcc Pt, tetragonal In and fcc Al.", "No lower state came from starting with parallel spins."]}, "run_times": {"relaxation_and_ground_state": ["The learned potential PET-MAD, first guess at the structure, which DFT may not use (9 atoms): 10 s on 4 vCPUs (AMD EPYC).", "r²SCAN single point, 5 runs (9 atoms): from 17 s (180 k-points, light settings) to 41 s (540 k-points) on 4 vCPUs (AMD EPYC), summing to 2.3 min.", "r²SCAN relaxation (9 atoms, 210 k-points, 7 steps): 16 s on 16 vCPUs (AMD EPYC).", "r²SCAN single point with band energies (9 atoms, 256 k-points, bands at 228 k-points): 20 s on 16 vCPUs (AMD EPYC).", "r²SCAN single point with density of states (9 atoms, 128 k-points, 1,024-point k-mesh for the density of states): 17 s on 16 vCPUs (AMD EPYC).", "r²SCAN+SOC single point with density of states (9 atoms, 128 k-points, 1,024-point k-mesh for the density of states): 54 s on 16 vCPUs (AMD EPYC).", "Together these used 38 vCPU-minutes."]}}